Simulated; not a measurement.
{"formula": "Cs2TiF6", "space_group": "P-3m1", "property": "Bader charges", "method": {"name": "r²SCAN, with Bader's analysis of the density", "program": "our DFT code", "known_error": "In our tests on over 100 crystals, our DFT code's and VASP's mean charges of an element differed by 0.01 e in the median, and by about 0.3 e at most, in perchlorates, where our DFT code's match a calculation with all the electrons."}, "notes": ["A Bader charge is not an oxidation state: in a salt it's usually smaller, and in an alloy it also counts how the atoms share the space.", "Our own script averages the atoms' charges, and gives any maximum of the density on a bond between two like atoms of a non-metal or metalloid to those atoms.", "The remaining notes are on the crystal's structure and ground state.", "The gap of a halide in r²SCAN is typically 25 to 35% too narrow, by our tests."], "caution": "The crystal's structure or ground state is in some doubt; see the notes after the results.", "structure": {"cell": {"a": 6.206, "c": 4.979}, "sites": [["Cs", "2d", "1/3", "2/3", 0.3003], ["Ti", "1a", 0, 0, 0], ["F", "6i", 0.1447, 0.8553, 0.7885]], "relaxed_in": "r²SCAN", "starting_structure": "a measured one from the Crystallography Open Database"}, "values": {"mean_charges_e": {"Cs": 0.94, "Ti": 2.53, "F": -0.74}, "mean_basin_volumes_Å3": {"Cs": 33.2, "Ti": 6.5, "F": 15.5}}, "ground_state": {"method": "r²SCAN", "program": "our DFT code", "energy_above_hull_meV_per_atom": 0, "magnetic_order": "none"}, "notes_on_the_results": {"notes": ["The remaining notes are on the crystal's structure and ground state.", "Learned potentials relaxed some other structures of this formula and put them higher, and DFT didn't calculate them, so one may still be lower."]}, "run_times": {"this_property": ["Our DFT code, r²SCAN single point with Bader charges (9 atoms, 252 k-points): 8 s on 4 vCPUs (AMD EPYC)."]}}